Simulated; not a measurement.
{"formula": "BaAuP", "space_group": "P2_13", "property": "Mössbauer parameters", "of": {"nucleus": "197Au"}, "method": {"name": "r²SCAN+rVV10", "program": "dft", "known_error": "Those of linear gold(I) were 11 to 38% too small, and those of square-planar gold(III) up to 1.9 mm/s off, most of all where the measured one is near zero."}, "notes": ["Spin–orbit coupling is left out, which can move the gradients at and beside Au. In our tests it moved some heavy elements' by next to nothing, and Bi's in Bi₂Se₃ by over half.", "The line was fitted to shifts from −1.47 to +2.45 mm/s, so one outside that range may be further off.", "The remaining notes are on the crystal's structure and ground state.", "With spin–orbit coupling a gap in r²SCAN+rVV10 is usually too narrow, so it needn't be nearer the real one than the gap without."], "caution": "The crystal's structure or ground state is in some doubt; see the notes after the results.", "values": {"sites": {"Au": {"isomer_shift_mm_per_s": null, "quadrupole_splitting_mm_per_s": 6.38, "Vzz_1e21_V_per_m2": 60.2, "asymmetry": 0, "Vzz_axis": "along ⟨111⟩"}}}, "structure": {"cell": {"a": 6.736}, "sites": [["Ba", "4a", 0.0928, 0.0928, 0.0928], ["Au", "4a", 0.3966, 0.3966, 0.3966], ["P", "4a", 0.8138, 0.8138, 0.8138]], "relaxed_in": "r²SCAN+rVV10", "starting_structure": "a calculated one from the Alexandria database"}, "ground_state": {"method": "r²SCAN+rVV10", "program": "dft", "energy_above_hull_meV_per_atom": 59, "magnetic_order": "none"}, "notes_on_the_results": {"notes": ["The parameters are for atoms at rest. Velocities are for the γ ray of 77.3 keV. The splitting has the sign of eQVzz, for the ground level's tabulated quadrupole moment Q of +547 mb (Stone, IAEA, INDC(NDS)-0833, 2021).", "At Au the isomer shift comes out as +2.82 mm/s.", "By Löwdin's projections in the DFT code, Au's d orbitals hold 9.61 electrons, and dxy + dx²−y² − (dxz + dyz)/2 − dz² is −0.05, with z along the axis of Vzz. These counts move charge from anions to cations, so they compare only between sites with like neighbours, and to about 0.03 electron. A positive imbalance makes Vzz more positive, but uneven p orbitals, which aren't counted, often outweigh it.", "The isomer shift is against a source in Pt, from the density at the nucleus by a straight line that is fitted to the measured shifts of 12 sites. It misses those by nearly a fifth of their range, so the shift isn't given as a value.", "The remaining notes are on the crystal's structure and ground state.", "The crystal lies 59 meV per atom above another structure of this formula, one from the Materials Project in space group P6_3/mmc.", "At its size, the gap in r²SCAN+rVV10 is typically 20 to 40% too narrow, by our tests, and can be under half the real one."]}, "run_times": {"this_property": ["r²SCAN+rVV10 single point with electric field gradients (12 atoms, 128 k-points): 15 s on 4 vCPUs (Intel Xeon).", "r²SCAN+rVV10 single point (12 atoms, 128 k-points): 32 s on 4 vCPUs (Intel Xeon).", "Together these used 3.1 vCPU-minutes."]}}